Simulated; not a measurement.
{"material": "amorphous Zr₀.₇Ta₀.₃O₂.₁₅ on GaN", "family": "amorphous insulators on GaN and silicon carbide", "design": {"channel": "GaN", "host": "Zr", "guest": "Ta", "share": 0.3, "nitrogen": 0}, "what": "one cell of amorphous Zr₀.₇Ta₀.₃O₂.₁₅", "formula": "Ta10Zr23O71", "method": "Quenched from the melt with the learned potential PET-MAD, which also gave the vibrations, and relaxed with its cell in r²SCAN (our DFT code). The gap with vibrations is from one snapshot, so its difference from the gap at rest is noisy. A gap is at Γ. It passes over one filled level for every 20 anions, and up to as many empty ones that are spread over fewer than ten atoms. The optical permittivity is from r²SCAN in VASP.", "check_against_measurements": {"summary": "Barriers for holes were compared with 18 photoemission values from three groups, mostly of simple oxides on GaN. A change of insulator within one group's values was 0.63 eV off, against 1.03 eV for predicting no change, but among the metal oxides alone it was hardly better than predicting no change. Barriers for electrons failed the same check (1.6 eV off, no better than no change), and oxynitrides, the interface's own dipole and the other properties are unchecked.", "properties": {"barrier for holes": {"bar": "missed, with an error in a change of 0.63 eV, where 0.5 was allowed and predicting no change gives 1.03", "least_change_taken_as_resolved": "0.65 eV"}}, "failed": {"barrier for electrons": "an error in a change of 1.63 eV, against a bar of 0.50 and 1.60 for predicting no change"}}, "known_limit": "Against 12 measured cases on GaN and SiC, ten of this method's conduction edges were within about 0.8 eV, as often high as low. MgO's was about 3 eV too low, and that of an oxide of Al and Ti 1.5 eV too high. So a change in the barrier for electrons between insulators was no better than predicting none.", "caveats": ["By our own rule, a cell is partly crystallised if its cations' strongest Bragg peak is over half a perfect crystal's. Glassy ones have 0.15 to 0.4 of it, and some lie between.", "The hybrid's gaps of these glasses can miss those of real films by about 2 eV either way. Silica's is 9.9 eV against a measured 8.9 (Afanas'ev and Stesmans, 2000), and MgO's barriers on GaN are 2.3 eV for holes and 0.1 for electrons, against a measured 1.2 and 2.8 (Supardan and colleagues, 2019)."], "quench_ps": 13.8, "partly_crystallised": false, "density_g_cm3": 6.002, "optical_permittivity_zz": 4.426, "gap_ev": {"r2scan": 4.162, "hse06": 5.252, "dielectric_dependent_pbe0": 5.794, "dielectric_dependent_pbe0_with_vibrations": 5.595}, "cations": {"Ta": {"anions_around": 5.9, "median_bond_angstrom": 2.0}, "Zr": {"anions_around": 6.435, "median_bond_angstrom": 2.117}}, "largest_force_left_ev_angstrom": 0.041, "structure_from_learned_potential": {"lattice_angstrom": [[11.2, 0.0, 0.0], [0.0, 11.2, 0.0], [0.0, 0.0, 11.2]], "sites_fractional": [["O", 0.2729, 0.5333, 0.1393], ["O", 0.1222, 0.2432, 0.4377], ["O", 0.3792, 0.0167, 0.9326], ["O", 0.8273, 0.2723, 0.6255], ["O", 0.766, 0.4821, 0.4542], ["O", 0.006, 0.6592, 0.4065], ["O", 0.6196, 0.3443, 0.2518], ["O", 0.7492, 0.1373, 0.9789], ["Zr", 0.6461, 0.7686, 0.476], ["O", 0.0408, 0.9015, 0.3611], ["Zr", 0.6071, 0.9815, 0.6697], ["O", 0.9681, 0.8696, 0.6666], ["O", 0.3973, 0.3893, 0.0262], ["Zr", 0.7172, 0.5241, 0.8995], ["Zr", 0.0963, 0.5879, 0.5324], ["O", 0.25, 0.1639, 0.784], ["Ta", 0.3095, 0.6322, 0.2914], ["O", 0.5885, 0.1476, 0.5216], ["O", 0.7258, 0.8488, 0.0583], ["O", 0.6871, 0.8163, 0.6571], ["Ta", 0.8319, 0.1201, 0.5367], ["Zr", 0.6072, 0.7612, 0.1668], ["Zr", 0.5875, 0.0289, 0.3671], ["O", 0.3408, 0.6606, 0.9248], ["O", 0.3308, 0.2272, 0.5452], ["O", 0.3132, 0.2961, 0.2637], ["Zr", 0.5103, 0.301, 0.9086], ["O", 0.9057, 0.8708, 0.8818], ["O", 0.5199, 0.9043, 0.5172], ["O", 0.2182, 0.5481, 0.4069], ["Ta", 0.3105, 0.9938, 0.7875], ["O", 0.4206, 0.3502, 0.7431], ["O", 0.1976, 0.0586, 0.2335], ["O", 0.8166, 0.4008, 0.807], ["O", 0.5284, 0.646, 0.5375], ["O", 0.6199, 0.6157, 0.0482], ["Ta", 0.8519, 0.6168, 0.3453], ["O", 0.8434, 0.708, 0.2066], ["O", 0.9494, 0.6013, 0.6648], ["Ta", 0.6866, 0.2424, 0.1343], ["O", 0.9177, 0.4799, 0.2635], ["O", 0.3839, 0.8629, 0.7104], ["O", 0.992, 0.0807, 0.5476], ["Zr", 0.8445, 0.749, 0.7102], ["Zr", 0.8073, 0.2168, 0.8181], ["Ta", 0.2486, 0.357, 0.1258], ["Ta", 0.9589, 0.3942, 0.0792], ["O", 0.66, 0.3585, 0.9962], ["O", 0.6284, 0.861, 0.3172], ["O", 0.2261, 0.019, 0.4877], ["Zr", 0.441, 0.5677, 0.03], ["O", 0.6751, 0.0983, 0.2213], ["Zr", 0.2102, 0.7481, 0.0011], ["Zr", 0.3608, 0.0493, 0.112], ["O", 0.7984, 0.6816, 0.875], ["O", 0.1786, 0.7361, 0.2105], ["O", 0.2569, 0.2091, 0.0367], ["O", 0.0528, 0.6794, 0.9823], ["O", 0.1195, 0.3976, 0.997], ["O", 0.44, 0.5249, 0.3197], ["O", 0.5097, 0.9271, 0.1154], ["O", 0.8487, 0.2156, 0.3966], ["Zr", 0.6355, 0.9947, 0.0019], ["Ta", 0.1201, 0.899, 0.2146], ["O", 0.0824, 0.3391, 0.2039], ["O", 0.7655, 0.0687, 0.6966], ["O", 0.5374, 0.3913, 0.5452], ["O", 0.8689, 0.525, 0.0278], ["O", 0.2593, 0.9023, 0.0938], ["Ta", 0.0317, 0.9685, 0.8321], ["Zr", 0.8363, 0.4568, 0.6271], ["O", 0.6152, 0.2379, 0.771], ["O", 0.1834, 0.8719, 0.8641], ["O", 0.7445, 0.9886, 0.4751], ["O", 0.9926, 0.4341, 0.5092], ["O", 0.3454, 0.5975, 0.6594], ["O", 0.5336, 0.4998, 0.8655], ["Zr", 0.1149, 0.2363, 0.8944], ["O", 0.4327, 0.6986, 0.1617], ["O", 0.0011, 0.8813, 0.107], ["Zr", 0.0895, 0.9094, 0.5316], ["O", 0.0967, 0.3171, 0.7239], ["Zr", 0.5921, 0.4664, 0.3805], ["O", 0.1512, 0.9999, 0.6939], ["O", 0.9743, 0.1276, 0.782], ["O", 0.8135, 0.7154, 0.4945], ["O", 0.3531, 0.7609, 0.3889], ["O", 0.6921, 0.5558, 0.7009], ["Zr", 0.9792, 0.3298, 0.3626], ["Zr", 0.2711, 0.1507, 0.3738], ["Zr", 0.8923, 0.7416, 0.0279], ["Zr", 0.5001, 0.5173, 0.6801], ["O", 0.0869, 0.0634, 0.9568], ["Ta", 0.4787, 0.2369, 0.6246], ["O", 0.1794, 0.754, 0.5677], ["O", 0.6611, 0.6344, 0.3231], ["O", 0.4459, 0.0827, 0.7009], ["O", 0.5262, 0.1687, 0.0439], ["O", 0.9385, 0.2812, 0.9543], ["Zr", 0.3689, 0.7525, 0.5703], ["O", 0.6008, 0.9481, 0.8419], ["Zr", 0.1434, 0.1864, 0.6229], ["O", 0.4272, 0.0777, 0.2983], ["O", 0.8471, 0.2873, 0.161]]}, "structure_after_r2scan": {"lattice_angstrom": [[10.887, -0.063, -0.168], [-0.063, 11.573, 0.331], [-0.168, 0.331, 11.088]], "sites_fractional": [["O", 0.273, 0.5361, 0.1338], ["O", 0.1151, 0.2206, 0.4362], ["O", 0.4106, 0.0142, 0.9372], ["O", 0.8444, 0.2723, 0.6293], ["O", 0.7581, 0.4677, 0.4689], ["O", 0.9956, 0.6531, 0.4049], ["O", 0.6208, 0.3276, 0.2507], ["O", 0.7399, 0.1317, 0.9671], ["Zr", 0.6172, 0.738, 0.4802], ["O", 0.0335, 0.8998, 0.3678], ["Zr", 0.6059, 0.968, 0.6616], ["O", 0.9752, 0.8526, 0.6856], ["O", 0.4101, 0.3962, 0.039], ["Zr", 0.7252, 0.5284, 0.8928], ["Zr", 0.1122, 0.5822, 0.5442], ["O", 0.2585, 0.1535, 0.7882], ["Ta", 0.3217, 0.6179, 0.2903], ["O", 0.5844, 0.2536, 0.5001], ["O", 0.7133, 0.8514, 0.0574], ["O", 0.6905, 0.8176, 0.6372], ["Ta", 0.8199, 0.1377, 0.5322], ["Zr", 0.6219, 0.7419, 0.1723], ["Zr", 0.5859, 0.9969, 0.324], ["O", 0.3409, 0.6635, 0.9124], ["O", 0.3202, 0.2147, 0.5506], ["O", 0.3067, 0.2867, 0.2701], ["Zr", 0.5057, 0.3101, 0.9104], ["O", 0.9065, 0.9058, 0.9038], ["O", 0.516, 0.905, 0.4911], ["O", 0.217, 0.5464, 0.3983], ["Ta", 0.3302, 0.9988, 0.787], ["O", 0.3973, 0.347, 0.7554], ["O", 0.1934, 0.0563, 0.2358], ["O", 0.8139, 0.393, 0.8075], ["O", 0.4797, 0.6787, 0.5983], ["O", 0.6302, 0.6121, 0.0424], ["Ta", 0.8426, 0.6085, 0.3489], ["O", 0.8225, 0.6981, 0.1982], ["O", 0.9668, 0.5928, 0.6636], ["Ta", 0.6856, 0.2402, 0.1347], ["O", 0.896, 0.4767, 0.2742], ["O", 0.3997, 0.8803, 0.6991], ["O", 0.9726, 0.0682, 0.5434], ["Zr", 0.8409, 0.724, 0.6939], ["Zr", 0.807, 0.2134, 0.8155], ["Ta", 0.2574, 0.3629, 0.1268], ["Ta", 0.9648, 0.379, 0.0624], ["O", 0.6654, 0.3595, 0.9932], ["O", 0.6531, 0.8363, 0.3231], ["O", 0.2555, 0.9684, 0.4703], ["Zr", 0.4485, 0.57, 0.0215], ["O", 0.6962, 0.0917, 0.2126], ["Zr", 0.2309, 0.7541, 0.0137], ["Zr", 0.3557, 0.057, 0.116], ["O", 0.8123, 0.691, 0.875], ["O", 0.1922, 0.7403, 0.2228], ["O", 0.2711, 0.2151, 0.0403], ["O", 0.0605, 0.7107, 0.9932], ["O", 0.1322, 0.3866, 0.9879], ["O", 0.4439, 0.502, 0.3101], ["O", 0.5149, 0.9439, 0.1484], ["O", 0.847, 0.2352, 0.3942], ["Zr", 0.62, 0.9976, 0.9956], ["Ta", 0.1236, 0.8964, 0.2271], ["O", 0.0853, 0.3597, 0.2019], ["O", 0.7486, 0.0822, 0.6931], ["O", 0.4917, 0.4318, 0.5612], ["O", 0.8812, 0.5093, 0.0131], ["O", 0.2622, 0.9085, 0.0987], ["Ta", 0.0437, 0.97, 0.8362], ["Zr", 0.8502, 0.4532, 0.6336], ["O", 0.6079, 0.256, 0.7679], ["O", 0.2066, 0.883, 0.8654], ["O", 0.6989, 0.0363, 0.473], ["O", 0.008, 0.4281, 0.5146], ["O", 0.2547, 0.5473, 0.66], ["O", 0.5289, 0.5042, 0.8584], ["Zr", 0.1285, 0.2267, 0.8981], ["O", 0.4355, 0.7, 0.1428], ["O", 0.992, 0.8877, 0.1277], ["Zr", 0.0767, 0.9093, 0.5409], ["O", 0.1059, 0.3142, 0.7305], ["Zr", 0.5882, 0.4227, 0.3969], ["O", 0.1636, 0.0043, 0.679], ["O", 0.9903, 0.1227, 0.7729], ["O", 0.796, 0.694, 0.501], ["O", 0.4019, 0.7334, 0.3827], ["O", 0.7253, 0.57, 0.7054], ["Zr", 0.9855, 0.342, 0.3634], ["Zr", 0.2729, 0.1401, 0.3823], ["Zr", 0.8906, 0.7667, 0.0281], ["Zr", 0.4266, 0.5302, 0.6906], ["O", 0.1046, 0.0564, 0.9628], ["Ta", 0.4782, 0.258, 0.6303], ["O", 0.1755, 0.7586, 0.5549], ["O", 0.6447, 0.6163, 0.3363], ["O", 0.4634, 0.0903, 0.6878], ["O", 0.5259, 0.1759, 0.0479], ["O", 0.9489, 0.2625, 0.9471], ["Zr", 0.3522, 0.8184, 0.5343], ["O", 0.6106, 0.9362, 0.8371], ["Zr", 0.1327, 0.1901, 0.6289], ["O", 0.4268, 0.0856, 0.2952], ["O", 0.8553, 0.2827, 0.155]]}, "run_times": ["r²SCAN and HSE06 on the channel's crystal in our DFT code (4 atoms): 11 s on 16 vCPUs (Intel Xeon).", "melt, quench and vibrations of the glass with PET-MAD, 6 runs (104 atoms): 2,234 to 3,612 s each on 4 vCPUs (AMD EPYC).", "r²SCAN relaxation of the glass in our DFT code, 6 runs (104 atoms): 154 to 640 s each on 16 vCPUs (AMD EPYC, Intel Xeon).", "levels of the glass in our DFT code, once with HSE06 and twice with dielectric-dependent PBE0, 6 runs (104 atoms): 223 to 588 s each on 16 vCPUs (AMD EPYC, Intel Xeon).", "melt and quench of the insulator on the channel with PET-MAD, 10 runs (281 atoms): 701 to 3,771 s each on 16 vCPUs (AMD EPYC, Intel Xeon).", "r²SCAN relaxation of the stack in our DFT code, 10 runs (371 atoms): 381 to 808 s each on 16 vCPUs (Intel Xeon)."]}